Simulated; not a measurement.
{"formula": "Yb4Mg4Fe3H22", "space_group": "P-43m", "property": "Seebeck coefficient against doping and temperature", "of": {"carriers": "electrons"}, "method": {"name": "Boltzmann equation at a constant relaxation time, on HSE06's bands with spin–orbit coupling, as our own script fitted them to its levels and r²SCAN's", "program": "The DFT code and BoltzTraP2 26.3.1", "known_error": "In our tests on five undoped semimetals at 300 K, it had the wrong sign in two, and missed the measured coefficients by 8 to 79 μV/K, while it gave another, Fe₂VAl, a false gap of about 1 eV. In later tests with the DFT code on ScAs and WSi₂, whose bands overlap by over 1 eV, it had the right signs, and missed their small coefficients by up to 7 μV/K. In our tests on 16 doped crystals with gaps under 1 eV in r²SCAN, it missed 66 measured coefficients by 20 μV/K in the median, and nine in ten by under 70."}, "notes": ["BoltzTraP2 interpolated the bands from 26 k-points that symmetry leaves distinct, and misses further points near the edges by about 1 meV.", "Each mass is that of one parabolic band with as many electrons and the same conductivity or Seebeck coefficient. Those are of the electrons alone, and count the undoped crystal's own among them.", "While one sign of carrier conducts, the coefficient depends on how the relaxation time changes with energy, and not on its length. The second set of values has scattering in proportion to the density of states, which in doped crystals missed measurements by more, nearly always falling short, and sometimes had the wrong sign.", "Doping only moves the Fermi level in the static crystal's bands, which is crude at 10²¹ per cm³. Phonon drag and polarons are left out, and whether the crystal can be so doped or so heated isn't calculated.", "The remaining notes are on the crystal's structure and ground state.", "r²SCAN binds trivalent Yb too weakly, by about 0.6 eV for each Yb atom beyond its usual error, and divalent YbCl₂ by 0.4, in our tests against measurement."], "caution": "Some of these results are doubtful; see the notes after them.", "structure": {"cell": {"a": 6.573}, "sites": [["Yb", "4e", 0.2078, 0.2078, 0.2078], ["Mg", "4e", 0.712, 0.712, 0.712], ["Fe", "3c", 0, 0.5, 0.5], ["H", "4e", 0.8745, 0.8745, 0.8745], ["H", "6g", 0.2382, 0.5, 0.5], ["H", "12h", 0.2597, 0.5, 0]], "relaxed_in": "r²SCAN", "starting_structure": "a calculated one from the Materials Project"}, "values": {"net_doping_per_cm3": [1e+18, 1e+19, 1e+20, 1e+21], "seebeck_coefficient_microvolt_per_K": {"300 K": [-538, -344, -181, -76], "600 K": [-678, -480, -291, -131], "900 K": [-718, -546, -351, -170]}, "seebeck_coefficient_with_scattering_by_density_of_states_microvolt_per_K": {"300 K": [-445, -250, -82, -46], "600 K": [-568, -371, -189, -82], "900 K": [-624, -452, -262, -118]}, "conductivity_over_relaxation_time_1e18_per_ohm_m_s": {"300 K": [0.027, 0.27, 2.5, 23], "600 K": [0.024, 0.24, 2.4, 23], "900 K": [0.031, 0.23, 2.3, 22]}, "undoped_seebeck_coefficient_microvolt_per_K": {"900 K": -775}, "undoped_seebeck_coefficient_with_scattering_by_density_of_states_microvolt_per_K": {"900 K": -682}, "undoped_conductivity_over_relaxation_time_1e18_per_ohm_m_s": {"900 K": 0.016}, "undoped_carriers_of_each_sign_per_cm3": {"900 K": 6.8e+17}, "fermi_level_above_the_conduction_band_bottom_eV": {"300 K": [-0.09, -0.03, 0.05, 0.19], "600 K": [-0.25, -0.13, -0.01, 0.17], "900 K": [-0.42, -0.27, -0.08, 0.14]}, "conductivity_mass_in_electron_masses": {"300 K": [1.1, 1.1, 1.1, 1.2], "600 K": [1.2, 1.2, 1.2, 1.2], "900 K": [1.2, 1.2, 1.2, 1.3]}, "seebeck_mass_in_electron_masses": {"300 K": [1.4, 1.4, 1.8, 2.6], "600 K": [2.1, 2.1, 2.2, 2.5], "900 K": [2.3, 2.3, 2.4, 2.5]}, "highest_power_factor_over_relaxation_time_1e10_W_per_m_K2_s": {"300 K": 13, "600 K": 39, "900 K": 64}, "doping_at_that_power_factor_per_cm3": {"300 K": 8e+20, "600 K": 1e+21, "900 K": 1e+21}, "seebeck_coefficient_at_that_power_factor_microvolt_per_K": {"300 K": -86, "600 K": -131, "900 K": -170}, "with_a_coefficient_of_at_least_100_microvolt_per_K": {"highest_power_factor_over_relaxation_time_1e10_W_per_m_K2_s": {"300 K": 13}, "doping_at_that_power_factor_per_cm3": {"300 K": 6e+20}, "seebeck_coefficient_at_that_power_factor_microvolt_per_K": {"300 K": -100}}, "gap_of_these_bands_eV": 1.35}, "ground_state": {"method": "r²SCAN", "program": "dft", "energy_above_hull_meV_per_atom": 0, "magnetic_order": "none"}, "notes_on_the_results": {"notes": ["The bands are r²SCAN's, corrected by a fit to HSE06's own levels at 33 k-points. Near the edges the fit misses a point that is left out of it by about 13 meV, on average.", "The bands have a gap of 1.35 eV, against next to no gap or overlap in r²SCAN with spin–orbit coupling. HSE06 places f bands only roughly, so these results would be unreliable if the narrow f bands of Yb lay near a band edge, which this calculation doesn't tell.", "Within 0.3 eV of their bottom, the conduction bands have minima at Γ (one valley) and at Γ (one valley, shared by 2 bands, 0.07 eV higher). Near the valence band's top the fit misses one of HSE06's own levels by 118 meV.", "If the real crystal has a gap, even HSE06 may leave it too narrow or closed, since the structure was relaxed without one, which can move the bonds that set it.", "The undoped crystal's own electrons and holes change the coefficient by 10 μV/K or more up to 10¹⁸ per cm³ at 900 K, and the second set's often at heavier doping and lower temperature too. Those values hang on the gap, and on giving electrons and holes the same relaxation time.", "The undoped values hang on the gap, and the coefficient above all on the assumption that electrons and holes have the same relaxation time. At 900 K the coefficient can be tens of μV/K off, since the sums count no state over 18 kT from the Fermi level. At 300 and 600 K the gap is too wide for the sums to give them.", "The highest power factor is sought among the dopings of 10¹⁷ to 10²¹ per cm³ that give the coefficient the carriers' own sign, and leave the Fermi level within 0.5 eV of the gap. At 600 and 900 K it is still rising at one of those limits. At 300 K its coefficient is under 100 μV/K in size, so the carriers' own conduction of heat would leave a poor thermoelectric.", "The remaining notes are on the crystal's structure and ground state.", "r²SCAN puts ytterbium's filled 4f states too high, which often closes a gap. In that functional the crystal's electrons nearly fill whole bands, so the real one may well be a semiconductor.", "Spin–orbit coupling takes the ground state's density of states at the Fermi level from 0.16 to 2.80 per eV per atom. So large a change may come from a sharp peak, and is then unreliable."]}, "run_times": {"this_property": ["r²SCAN+SOC single point with band energies, 4 runs (33 atoms, 256 k-points): from 23 s (bands at 4 k-points) to 49 s (bands at 40 k-points) on 16 vCPUs (AMD EPYC), summing to 2.1 min.", "Gaussian-process model of a hybrid's correction to the bands, 3 runs: 1 to 2 s each on 4 vCPUs (AMD EPYC), summing to 5 s.", "HSE06+SOC single point with band energies, 5 runs (33 atoms, 3×3×3 k-mesh, light settings): from 3.6 min to 16 min (both of those: bands at 6 k-points) on 32 vCPUs, summing to 36 min.", "BoltzTraP2, band interpolation and Boltzmann transport (33 atoms, 40 bands, 26 irreducible k-points): 8 s on 4 vCPUs (AMD EPYC).", "BoltzTraP2, band interpolation and search for valleys (33 atoms, 40 bands, 26 irreducible k-points): 3 s on 4 vCPUs (AMD EPYC).", "Together these used 20 vCPU-hours."]}}